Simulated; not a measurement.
{"formula": "Y2IrPtSi4", "space_group": "Amm2", "property": "relaxed structure and formation energy", "method": {"name": "r²SCAN", "program": "dft", "known_error": "On alloys and other crystals with few anions or none in our tests, it missed measured formation enthalpies by 0.05 eV per atom and volumes by 1.5% on average. Its competing phases and elements may have used any of our builds. Put on one zero, their energies agreed within 0.13 meV per atom in nine of ten, but about one magnetic run in fifty ended in another state."}, "notes": ["A learned potential took the relaxation's first steps, and DFT finished it. No distortion of lower symmetry was looked for, except any that an order of spins or orbitals brings, so the crystal may be unstable against one.", "The values with spin–orbit coupling rest on a further run, with no atom moved. All the others leave it out.", "The hull is built from a list of measured and predicted phases of these elements, in the same method. Most of those were relaxed by a learned potential and then loosely by DFT, which in a few left the potential's cell as it was.", "In our tests the cohesive energies of 22 transition metals missed by 0.4 eV per atom on average, and a compound carries its elements' errors in proportion.", "The states at the Fermi level are averaged over about 0.1 eV.", "A label such as Y1 counts that element's sites, in the structure's order.", "The formation energy is relative to hcp Y (ferromagnetic in r²SCAN, unlike the real metal; the moments lower that metal by about 40 meV per Y atom), fcc Ir, fcc Pt and diamond Si.", "Our list of phases has no other structure of this formula, so none was compared."], "values": {"formation_energy_eV_per_atom": -1.037, "energy_above_hull_meV_per_atom": 22, "cohesive_energy_eV_per_atom": 6.0, "band_gap_eV": 0.0, "states_at_fermi_level_per_eV_per_atom": 0.32, "unenhanced_sommerfeld_coefficient_mJ_per_K2_per_mol_of_atoms": 0.76, "density_g_per_cm3": 7.82, "volume_Å3_per_atom": 17.99, "magnetic_order": "none", "formation_energy_with_spin_orbit_eV_per_atom": -1.031, "band_gap_with_spin_orbit_eV": 0.0, "states_at_fermi_level_with_spin_orbit_per_eV_per_atom": 0.33, "dimensions_of_bonding": 3, "is_polar": true, "nearest_neighbours_Å": {"Ir–Si": 2.34, "Pt–Si": 2.35, "Y–Si": 3.09, "Y–Pt": 3.15}, "neighbours": {"Y1": "4 Pt at 3.15 Å and 10 Si (6 at 3.17, 2 at 3.19 and 2 at 3.22 Å)", "Y2": "10 Si at 3.09 to 3.20 Å and 4 Ir at 3.18 Å", "Ir": "5 Si (1 at 2.34 and 4 at 2.39 Å) and 4 Y at 3.18 Å", "Pt": "5 Si (1 at 2.35 and 4 at 2.44 Å) and 4 Y at 3.15 Å", "Si1 and Si4": "2 Ir at 2.39 Å, 2 Pt at 2.44 Å, 4 Si at 2.93 Å and 4 Y at 3.17 to 3.22 Å", "Si2": "1 Ir at 2.34 Å, 2 Si at 2.40 Å and 6 Y (4 at 3.13 and 2 at 3.17 Å)", "Si3": "1 Pt at 2.35 Å, 2 Si at 2.40 Å and 6 Y (2 at 3.09 and 4 at 3.17 Å)"}, "shortest_distances_of_other_pairs_Å": {"Ir–Pt": 3.84}, "lowest_mixture_of_other_formulas": [{"formula": "Y2Ir3Si5", "space_group": "Ibam", "share_of_atoms": 0.417, "formation_energy_eV_per_atom": -1.048, "structure_is_from": "the Materials Project"}, {"formula": "Y2PtSi3", "space_group": "P6/mmm", "share_of_atoms": 0.375, "formation_energy_eV_per_atom": -1.089, "structure_is_by_analogy": true}, {"formula": "Y2Pt3Si5", "space_group": "Ibam", "share_of_atoms": 0.208, "formation_energy_eV_per_atom": -1.024, "structure_is_by_analogy": true}], "energy_above_that_mixture_meV_per_atom": 22}, "structure": {"cell": {"a": 4.166, "b": 4.131, "c": 16.723}, "sites": [["Y", "2a", 0, 0, 0], ["Y", "2b", 0.5, 0, 0.2094], ["Ir", "2a", 0, 0, 0.7833], ["Pt", "2b", 0.5, 0, 0.4311], ["Si", "2a", 0, 0, 0.355], ["Si", "2a", 0, 0, 0.6435], ["Si", "2b", 0.5, 0, 0.5719], ["Si", "2b", 0.5, 0, 0.8534]], "relaxed_in": "r²SCAN", "before_relaxation": {"source": "a calculated one from the Open Quantum Materials Database", "space_group": "Amm2", "cell": {"a": 4.218, "b": 4.134, "c": 16.702}, "sites": [["Y", "2a", 0, 0, 0], ["Y", "2b", 0.5, 0, 0.2077], ["Ir", "2a", 0, 0, 0.7816], ["Pt", "2b", 0.5, 0, 0.4293], ["Si", "2a", 0, 0, 0.3541], ["Si", "2a", 0, 0, 0.6409], ["Si", "2b", 0.5, 0, 0.5709], ["Si", "2b", 0.5, 0, 0.8508]]}}, "notes_on_the_results": {"notes": ["No lower state came from starting with parallel spins."]}, "run_times": {"relaxation_and_ground_state": ["The learned potential PET-MAD, first guess at the structure, which DFT may not use (8 atoms): 14 s on 4 vCPUs (Intel Xeon).", "r²SCAN single point, 5 runs (8 atoms): from 11 s (64 k-points, spin-polarised) to 23 s (576 k-points) on 4 vCPUs (AMD EPYC), summing to 84 s.", "r²SCAN relaxation, 2 runs (8 atoms): 11 s (270 k-points, 6 steps) and 20 s (576 k-points, 5 steps) on 16 vCPUs (AMD EPYC).", "r²SCAN single point with band energies (8 atoms, 320 k-points, bands at 281 k-points): 13 s on 16 vCPUs (AMD EPYC).", "r²SCAN single point with density of states (8 atoms, 189 k-points, 1,512-point k-mesh for the density of states): 15 s on 16 vCPUs (AMD EPYC).", "r²SCAN+SOC single point with density of states (8 atoms, 189 k-points, 1,512-point k-mesh for the density of states): 26 s on 16 vCPUs (AMD EPYC).", "Together these used 29 vCPU-minutes."]}}